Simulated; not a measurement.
{"guest": "B", "face": "RhAl(110)", "about": "B in place of Rh, from the face inwards. That bears on whether it gathers at the face of a growing film of RhAl, or is buried in it. The face was cut from the crystal with a = 2.99 Å, with Al and Rh outermost.", "method": "Plane-wave PAW DFT in VASP 6.6.1, with its usual datasets at 450 eV. rev-vdW-DF2 made the structures, from the proposals of the learned potential PET-MAD. RPBE, BEEF-vdW and r²SCAN+rVV10 are single points on those, with all lengths scaled to each one's own lattice. The face is an ideal one, in a small cell with no other defect, and energies are electronic unless they say otherwise. The slab is Al36Rh36, 10.7 Å thick with its lowest 24 atoms held, in a cell of 0.76 nm² by 24.1 Å. Its k-mesh is 3×3 for structures and 4×4 shifted for energies, which are extrapolated from a Gaussian smearing of 0.2 eV, and have a dipole correction. The slab's runs have no spin, and each state was tested for a magnet from one start in rev-vdW-DF2. Against rev-vdW-DF2's, lengths are +1.1% in RPBE, +0.7% in BEEF-vdW, -0.5% in r²SCAN+rVV10. The guest is counted from BH3 less 3/2 H2, in the gas, and the atom that it replaces from solid Rh, which needn't be in equilibrium with this compound.", "search": "One Rh atom was replaced in each of 3 of its planes. At each site, PET-MAD relaxed 32 starts up to 1.5 Å off the site, and DFT the lowest one or two that stayed within 2.4 Å of it and left the other atoms on theirs. Any structure in which whole planes of the film had slid was set aside, even if lower, since these values are for the unfaulted film. The guest may be lower between the atoms, on top of the face, or where a neighbour has filled the site, none of which is sought here, and nor is any barrier.", "known_errors": ["Our check against measurements, mostly quoted ones, had only lone atoms in pure metals, with no halogen and only two on a lattice site. It added the interstitials' zero-point energies. For the deepest H's energy against the enthalpy of solution in the bulk, in 14 cases (H), rev-vdW-DF2 was off by a mean 0.11 eV (24% of their mean size), and by 21% in the changes between them, which met our mark. The first figure is 42% in RPBE, 52% in BEEF-vdW and 23% in r²SCAN+rVV10. For the face's state against the deepest, beside the enthalpy of segregation, in 15 cases (C, S, Si and H), rev-vdW-DF2 was off by a mean 0.29 eV (23% of their mean size), and by 56% in the changes between them, which missed our mark. The first figure is 25% in RPBE, 25% in BEEF-vdW and 30% in r²SCAN+rVV10. Those on a lattice site were off by 0.70 eV (50%) and 0.75 eV (79%), against measurements that we had marked beforehand as weak.", "In random samples, the differences between a case's states and tops moved by a mean 0.01 eV (1% of their mean size) and at most 0.10 eV, in 174 cases, with two more k-points each way in rev-vdW-DF2. Lone atoms' formation energies then moved by a mean 0.01 eV (1% of their mean size) and at most 0.14 eV, in 171 cases. The Bader charges' grid wasn't tested.", "Our DFT code, a second code with its own datasets, differed on the energies between states and tops by a mean 0.02 eV (1% of their mean size) and at most 0.14 eV, in 122 cases, and in r²SCAN+rVV10 by a mean 0.02 eV (1% of their mean size) and at most 0.15 eV, in 122 cases. It didn't repeat the formation energies.", "On lattice sites, a larger slab moved those differences in rev-vdW-DF2 by a mean 0.11 eV (13% of their mean size) and at most 0.53 eV, in 18 cases, and the formation energies by a mean 0.09 eV (5% of their mean size) and at most 0.59 eV, in 20 cases.", "Between the atoms, a larger slab moved those differences in rev-vdW-DF2 by a mean 0.08 eV (4% of their mean size) and at most 0.37 eV, in 9 cases, and the formation energies by a mean 0.05 eV (4% of their mean size) and at most 0.20 eV, in 9 cases.", "With three times the starts, on the same potential, 1 of 119 states and 1 of 15 tops were new or over 0.05 eV lower."], "sites": [{"site_under_the_outermost_atoms_Å": 0.2, "the_guest_lies": "in the site", "formation_energy_eV": {"rev-vdW-DF2": 2.12, "RPBE": 2.48, "BEEF-vdW": 2.5, "r²SCAN+rVV10": 2.35, "range": "0.38 eV, 16% of their mean size", "signs": "agree"}, "energy_over_that_at_4.3_Å_eV": {"rev-vdW-DF2": -1.28, "RPBE": -1.15, "BEEF-vdW": -1.19, "r²SCAN+rVV10": -1.48, "range": "0.33 eV, 26% of their mean size", "signs": "agree"}, "in_rev-vdW-DF2": {"move_off_the_site_Å": 0.59, "height_over_the_clean_face's_outermost_atoms_Å": -0.42, "nearest_neighbours_Å": {"Rh": [2.16], "Al": [2.21, 2.38, 2.48, 2.56]}, "bader_charge_e": -0.98, "largest_move_of_a_film_atom_Å": 0.31, "it_and_its_neighbours_Å": "B 0.00 0.00 -0.42; Rh -0.65 2.05 -0.24; Al -0.25 0.99 -2.39; Al -2.33 0.17 0.05; Al 1.83 1.62 0.01; Al 0.75 -1.85 -2.02"}}, {"site_under_the_outermost_atoms_Å": 2.3, "the_guest_lies": "beside or over the vacancy, rather than in it", "formation_energy_eV": {"rev-vdW-DF2": 2.26, "RPBE": 2.56, "BEEF-vdW": 2.7, "r²SCAN+rVV10": 2.61, "range": "0.44 eV, 17% of their mean size", "signs": "agree"}, "energy_over_that_at_4.3_Å_eV": {"rev-vdW-DF2": -1.14, "RPBE": -1.07, "BEEF-vdW": -1.0, "r²SCAN+rVV10": -1.22, "range": "0.22 eV, 20% of their mean size", "signs": "agree"}, "in_rev-vdW-DF2": {"move_off_the_site_Å": 1.4, "height_over_the_clean_face's_outermost_atoms_Å": -1.16, "nearest_neighbours_Å": {"Rh": [2.13, 2.14, 2.23], "Al": [2.24, 2.46, 2.46]}, "bader_charge_e": -0.32, "largest_move_of_a_film_atom_Å": 0.92, "it_and_its_neighbours_Å": "B 0.00 0.00 -1.16; Rh 1.91 -0.05 -0.22; Rh -1.45 -1.25 -0.21; Rh -0.67 1.88 -2.17; Al -0.37 1.02 0.80; Al -2.21 -0.10 -2.23; Al 1.78 1.31 -2.23"}}, {"site_under_the_outermost_atoms_Å": 4.3, "the_guest_lies": "in the site", "formation_energy_eV": {"rev-vdW-DF2": 3.4, "RPBE": 3.63, "BEEF-vdW": 3.7, "r²SCAN+rVV10": 3.83, "range": "0.43 eV, 12% of their mean size", "signs": "agree"}, "in_rev-vdW-DF2": {"move_off_the_site_Å": 0.8, "height_over_the_clean_face's_outermost_atoms_Å": -3.69, "nearest_neighbours_Å": {"Al": [2.17, 2.42, 2.43, 2.44], "Rh": [2.45, 2.45, 2.47]}, "bader_charge_e": -1.0, "largest_move_of_a_film_atom_Å": 0.35, "it_and_its_neighbours_Å": "B 0.00 0.00 -3.69; Al 0.41 -1.17 -1.90; Al -0.64 1.81 -2.20; Al 2.32 -0.26 -4.35; Al -1.65 -1.68 -4.35; Rh 1.75 1.00 -2.30; Rh -2.00 -0.32 -2.30; Rh 0.80 -2.27 -4.25"}}], "run_times": ["rev-vdW-DF2 single points on a crystal at several volumes in VASP, 2 runs (1 to 2 atoms): 361 to 419 s each on 16 vCPUs (AMD EPYC).", "RPBE single points on a crystal at several volumes in VASP, 2 runs (1 to 2 atoms): 27 to 28 s each on 16 vCPUs (AMD EPYC, Intel Xeon).", "BEEF-vdW single points on a crystal at several volumes in VASP, 2 runs (1 to 2 atoms): 242 to 402 s each on 16 vCPUs (AMD EPYC, Intel Xeon).", "r²SCAN+rVV10 single points on a crystal at several volumes in VASP, 2 runs (1 to 2 atoms): 82 to 111 s each on 16 vCPUs (AMD EPYC).", "a search with the learned potential PET-MAD, 4 runs (72 atoms): 47 to 78 s each on 16 vCPUs (AMD EPYC).", "rev-vdW-DF2 relaxation of a slab in VASP, with the learned potential PET-MAD choosing the steps, 7 runs (72 atoms): 770 to 1,512 s each on 16 vCPUs (AMD EPYC, Intel Xeon).", "rev-vdW-DF2 single point on a slab in VASP, with Bader's charges by critic2, 4 runs (72 atoms): 408 to 745 s each on 16 vCPUs (AMD EPYC).", "RPBE, BEEF-vdW and r²SCAN+rVV10 single points on a slab in VASP, 4 runs (72 atoms): 3,312 to 4,589 s each on 16 vCPUs (AMD EPYC).", "rev-vdW-DF2 test for spin in VASP, 4 runs (72 atoms): 1,868 to 9,857 s each on 16 vCPUs (AMD EPYC, Intel Xeon).", "rev-vdW-DF2 relaxation of a molecule, and its single points in four functionals, in VASP, 2 runs (2 to 4 atoms): 132 to 462 s each on 16 vCPUs (AMD EPYC)."]}